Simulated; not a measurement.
{"formula": "Na2Co(SO4)2·4H2O", "space_group": "P2_1/c", "property": "magnetic ground state among collinear orders", "method": {"name": "r²SCAN+U (U = 2.3 eV on Co)", "program": "dft", "known_error": "On oxides and halides with a U in our tests, it told rightly whether a magnet has a net moment or is an antiferromagnet in 158 of 184, missed measured ordered moments by 0.3 μB on average, and gave an order to 10 of 11 that really have none. Its competing phases and elements may have used one too. Put on one zero, their energies agreed within 0.13 meV per atom in nine of ten, but about one magnetic run in fifty ended in another state."}, "notes": ["The moments are spins alone, and a site's is that within a sphere whose radius is about 0.4 of its atom's shortest bond.", "In our tests on oxides, the gap in r²SCAN with a U missed measured ones by 0.5 eV on average, and was about as often too wide as too narrow."], "caution": "Some of these results are doubtful; see the notes after them.", "structure": {"cell": {"a": 5.488, "b": 8.204, "c": 11.06, "beta": 99.76}, "sites": [["Na", "4e", 0.1213, 0.0737, 0.364], ["Co", "2a", 0, 0, 0], ["H", "4e", 0.2233, 0.6404, 0.3419], ["H", "4e", 0.2331, 0.0498, 0.8175], ["H", "4e", 0.2405, 0.7221, 0.0125], ["H", "4e", 0.3282, 0.6967, 0.6373], ["S", "4e", 0.3754, 0.213, 0.6368], ["O", "4e", 0.1238, 0.54, 0.3336], ["O", "4e", 0.1794, 0.715, 0.5764], ["O", "4e", 0.208, 0.0855, 0.5791], ["O", "4e", 0.3211, 0.1284, 0.0736], ["O", "4e", 0.3554, 0.2289, 0.7693], ["O", "4e", 0.3624, 0.6707, 0.8701]], "relaxed_in": "r²SCAN+U (U = 2.3 eV on Co)", "starting_structure": "a calculated one from the Materials Project"}, "values": {"magnetic_order": "ferromagnetic", "kind_of_order_is_decided_in_this_method": false, "net_moment_μB_per_formula_unit": 3.0, "magnetisation_T": 0.14, "site_moments_μB": {"Co": 2.65}, "list_of_orders": [{"order": "spins opposed in all of the Co–Co pairs at 5.49 Å and all at 6.89 Å", "energy_meV_per_magnetic_atom": -0.1}, {"order": "spins opposed in none of the Co–Co pairs at 5.49 Å and all at 6.89 Å", "energy_meV_per_magnetic_atom": -0.1}, {"order": "spins opposed in all of the Co–Co pairs at 5.49 Å and half at 6.89 Å", "energy_meV_per_magnetic_atom": 0.0}, {"order": "spins opposed in none of the Co–Co pairs at 5.49 Å and half at 6.89 Å", "energy_meV_per_magnetic_atom": 0.0}, {"order": "parallel spins", "energy_meV_per_magnetic_atom": 0}]}, "ground_state": {"method": "r²SCAN+U", "program": "dft", "energy_above_hull_meV_per_atom": 0}, "notes_on_the_results": {"notes": ["By their coarse meshes of k-points, the list's energies can be several meV off.", "The lowest orders that were compared lie within 1 meV per magnetic atom of each other, so in this method the crystal would order only below about 10 K, if at all, unless other pairs of spins couple more strongly.", "The magnetic order is undecided, since the lowest states are too close to rank with confidence. One of them has opposed spins and no net moment, and the values are for another.", "No state is clearly lower than this one, of those found from seven collinear starts. The list's distances and energies, per Co, are from rougher runs with fewer k-points, on the structure relaxed from parallel spins. With the two compared states relaxed and with the full k-points, the lowest of them lies 0.1 meV per Co below this state, which is too little to count. The list leaves out further states, from 0.0 up.", "The electrons with a U may settle in several states, and this is the lowest that a search found in this cell."]}}